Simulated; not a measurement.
{"formula": "MgGa2SiAs4", "space_group": "I-42m", "property": "point defect", "of": {"defect": "Li on Mg's site"}, "method": {"name": "HSE06 supercell at one k-point, with the atoms held where r²SCAN left them after a search in PBEsol, and corrected for its size", "program": "VASP 6.6.1, with our DFT code for the band gap and the permittivities, and pydefect 0.10.1 for the correction", "known_error": "Only two deep acceptors' levels were checked, which were 0.06 and 0.13 eV deeper than measured; it binds localised holes less deeply than our study in r²SCAN, by up to 2 eV in the widest gaps."}, "notes": ["Charges from +1 to −1 were calculated, in a supercell of 48 atoms whose images lie 10.7 Å apart. There, at one mean-value k-point, away from Γ, VASP relaxed eight defect structures with PBEsol, and then, with r²SCAN, the best at each charge that the defect held. A relaxation stops, often at its first step in the second functional, once it is predicted to gain under 4 meV more in the first or 8 meV in the second, and that gain is counted. One that runs out of steps may have up to 50 meV left. The size correction (after Kumagai and Oba) uses a static permittivity of 12.5.", "Only the nearest neighbours are listed, so longer bonds may be left out.", "The remaining notes are on the crystal's structure and ground state.", "The gap in r²SCAN is typically 20 to 30% too narrow, by our tests."], "caution": "Some of these results are doubtful; see the notes after them.", "structure": {"cell": {"a": 5.769, "c": 11.111}, "sites": [["Mg", "2a", 0, 0, 0], ["Ga", "4d", 0, 0.5, 0.25], ["Si", "2b", 0, 0, 0.5], ["As", "8i", 0.2341, 0.2341, 0.3751]], "relaxed_in": "r²SCAN", "starting_structure": "a calculated one from the Alexandria database"}, "values": {"host_band_gap_eV": 1.55, "stable_charges": [0, -1], "further_charges_may_be_stable": true, "transition_levels": [{"charges": "0/-1", "above_valence_band_eV": null, "below_conduction_band_eV": null}]}, "ground_state": {"method": "r²SCAN", "program": "our DFT code", "energy_above_hull_meV_per_atom": 14, "magnetic_order": "none"}, "notes_on_the_results": {"notes": ["VASP then ran HSE06 on two of the defect's structures and on the perfect cell, with the atoms held. Those are the states that were stable in r²SCAN or might become so, and the hybrid hasn't tested any other charge. The valence-band top is the perfect cell's highest level, moved by r²SCAN's step from its k-point to the true top, and the gap of 1.6 eV is HSE06's by our DFT code.", "A carrier is widely spread in the hybrid. In so small a cell its exchange with itself and the size correction then make its level too deep, so that isn't settled. In our tests such acceptors came out 0.15 to 0.35 eV deeper than measured.", "As the Fermi level rises through the gap, the defect's charge goes from 0 to −1. (0/−1) isn't settled, and came out 0.06 eV above the valence-band top and 1.49 eV below the conduction-band bottom. No positive state was found to be stable in the gap (but no starting structure put a second hole into the first one's distortion).", "Counting from the valence-band top, the study from r²SCAN's energies, in the same gap, has (0/−1) at 0.15 eV. That study's energy at a charge of 0 isn't plain r²SCAN's, whose self-interaction tends to spread a carrier. The trapped hole's energy is taken from its orbital, as calculated in the same structure without that carrier.", "At a charge of −1, it has 4 As at 2.46 Å, where Mg had 4 As at 2.58 Å. At a charge of 0, with one unpaired electron and 42% of the atoms' spin on one As, it has 4 As at 2.45 to 2.60 Å, where Mg had 4 As at 2.58 Å.", "At a charge of 0 a carrier has a wide orbital, which in so small a cell gains up to 0.12 eV too much by exchange with itself, so it may be bound that much less."]}, "run_times": {"this_property": ["Our DFT code, r²SCAN single point (8 atoms, 75 k-points): 7 s on 4 vCPUs (AMD EPYC).", "Our DFT code, HSE06 single point with band energies (8 atoms, 75 k-points, bands at 2 k-points): 46 s on 16 vCPUs (AMD EPYC).", "Our DFT code, r²SCAN single point with band energies (8 atoms, 5×5×5 k-mesh, bands at 4 k-points): 8 s on 4 vCPUs (AMD EPYC).", "Our DFT code, r²SCAN DFPT Γ-point phonons, permittivity and Born charges with their ground state (8 atoms, 147 k-points, 8×8×8 k-mesh for the density and further k-points of its own for the field's response): 46 s on 16 vCPUs (AMD EPYC).", "pydefect, finite-size charge corrections, 11 runs: 2 to 3 s each on 4 vCPUs (AMD EPYC), summing to 23 s.", "Its runs, timed or not, include those on the perfect crystal, and the semilocal search for the defect's structures."]}}